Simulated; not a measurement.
{"formula": "BaW2TeO9", "space_group": "P2_1", "property": "surface energy and band edges", "of": {"face": "(1 0 0)", "termination": "Te, with 2 O at 0.43 Å, O at 0.62 Å and 2 O at 1.84 Å beneath it as cut"}, "method": {"name": "r²SCAN on a slab", "program": "dft"}, "notes": ["The cut isn't flat, but goes round some atoms.", "The cut breaks 9.0 Ba–O (2.89 to 3.22 Å) and 6.0 W–O (2.09 to 2.21 Å) bonds per nm², for the two new faces together.", "The slab is bare and stoichiometric. A learned potential (PET-OMat) chose its cut and starting positions, from which r²SCAN relaxed it, with its middle held.", "The values leave out spin–orbit coupling.", "The remaining notes are on the crystal's structure and ground state.", "A real form can lie above another if it is made at high pressure or temperature. DFT can also misrank two forms, as r²SCAN puts rutile above anatase, and hcp Co above bcc.", "In a wide-gap oxide of Ti, V, Nb, Ta, Mo or W, the gap in r²SCAN is typically 0 to 15% below the measured edge of absorption, by our tests."], "caution": "Some of these results are doubtful; see the notes after them.", "values": {"surface_energy_J_per_m2": null, "ionisation_energy_eV": null, "electron_affinity_eV": null}, "structure": {"cell": {"a": 5.518, "b": 7.471, "c": 8.914, "beta": 90.38}, "sites": [["Ba", "2a", 0.2339, 0, 0.4372], ["W", "2a", 0.2797, 0.5201, 0.2638], ["W", "2a", 0.2777, 0.6985, 0.8243], ["Te", "2a", 0.1231, 0.2588, 0.9134], ["O", "2a", 0.0117, 0.144, 0.7037], ["O", "2a", 0.0399, 0.4813, 0.8289], ["O", "2a", 0.0494, 0.3413, 0.1254], ["O", "2a", 0.2074, 0.6779, 0.0564], ["O", "2a", 0.2123, 0.7195, 0.6314], ["O", "2a", 0.2692, 0.3719, 0.416], ["O", "2a", 0.4668, 0.9047, 0.8562], ["O", "2a", 0.4826, 0.0463, 0.1712], ["O", "2a", 0.478, 0.6844, 0.3334]], "relaxed_in": "r²SCAN", "starting_structure": "a measured one from the Crystallography Open Database", "slab": {"atoms": 52, "thickness_A": 11.0, "surface_cell": {"a": 7.47, "b": 8.91, "gamma": 90.0}}}, "ground_state": {"method": "r²SCAN", "program": "dft", "energy_above_hull_meV_per_atom": 8, "magnetic_order": "none"}, "notes_on_the_results": {"notes": ["More than 3.5 Å below the face, neighbouring atoms move 1.0 Å against each other as the slab relaxes, so it may no longer be a piece of this crystal. So its figures are unreliable, and none is given as a value.", "The remaining notes are on the crystal's structure and ground state.", "The crystal lies 8 meV per atom above another structure of this formula, in space group Pnma."], "on_the_method": {"known_error": "None applies, since it gives no value."}}, "run_times": {"this_property": ["The learned potential PET-OMat, first guess at the structure, which DFT may not use (26 atoms): 11 s on 4 vCPUs (AMD EPYC).", "The learned potential PET-OMat, screening and relaxations of candidate slabs, 4 runs: from 3.4 min (at most 200 atoms, 1 face) to 14 min (at most 128 atoms, 13 faces) on 16 vCPUs, summing to 25 min.", "r²SCAN relaxation in a fixed cell, 8 runs (cell with vacuum): from 26 s (52 atoms, 9 k-points, 7 steps) to 2.2 min (130 atoms, 6 k-points, 9 steps) on 16 vCPUs (AMD EPYC), summing to 7.7 min.", "r²SCAN single point, 8 runs (cell with vacuum): from 19 s (52 atoms, 9 k-points) to 64 s (130 atoms, 6 k-points) on 16 vCPUs (AMD EPYC), summing to 4.2 min.", "r²SCAN single point, 5 runs: from 22 s (26 atoms, 36 k-points) to 47 s (52 atoms, 6 k-points, cell with vacuum) on 4 vCPUs (AMD EPYC), summing to 2.8 min.", "r²SCAN single point with band energies, 3 runs (cell with vacuum): from 92 s (78 atoms, 12 k-points, bands at 22 k-points) to 3.2 min (130 atoms, 6 k-points, bands at 14 k-points) on 16 vCPUs (AMD EPYC), summing to 6.4 min.", "r²SCAN single point with band energies, 2 runs (26 atoms, bands at 1 k-point): 16 s (16 k-points) and 17 s (24 k-points) on 4 vCPUs (AMD EPYC).", "HSE06 single point with band energies (26 atoms, 16 k-points, bands at 5 k-points): 48 s on 16 vCPUs (AMD EPYC).", "HSE06 single point, 2 runs (52 atoms, 6 k-points, cell with vacuum): 78 to 98 s each on 16 vCPUs (AMD EPYC).", "Together these used 13 vCPU-hours.", "These runs were for 5 cuts of its faces together."]}}